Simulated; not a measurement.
{"formula": "HfZrNi6", "space_group": "P6_3/mmc", "property": "Bader charges", "method": {"name": "r²SCAN, with Bader's analysis of the density", "program": "our DFT code", "known_error": "In our tests on over 100 crystals, our DFT code's and VASP's mean charges of an element differed by 0.01 e in the median, and by about 0.3 e at most, in perchlorates, where our DFT code's match a calculation with all the electrons."}, "notes": ["A Bader charge is not an oxidation state: in a salt it's usually smaller, and in an alloy it also counts how the atoms share the space.", "Our own script averages the atoms' charges, and gives any maximum of the density on a bond between two like atoms of a non-metal or metalloid to those atoms.", "Electrons between the atoms, as in an electride, count as an atom's unless the density has a maximum there.", "The values leave out spin–orbit coupling."], "values": {"mean_charges_e": {"Hf": 1.64, "Zr": 1.59, "Ni": -0.54}, "mean_basin_volumes_Å3": {"Hf": 12.2, "Zr": 11.9, "Ni": 12.9}}, "structure": {"cell": {"a": 5.248, "c": 8.51}, "sites": [["Hf", "2a", 0, 0, 0], ["Zr", "2c", "1/3", "2/3", 0.25], ["Ni", "6g", 0.5, 0, 0], ["Ni", "6h", 0.8221, 0.6442, 0.25]], "relaxed_in": "r²SCAN", "starting_structure": "a calculated one, made by putting other elements into a structure from the Materials Project or the Crystallography Open Database and relaxing it with the learned potential PET-OMat"}, "ground_state": {"method": "r²SCAN", "program": "our DFT code", "energy_above_hull_meV_per_atom": 5, "magnetic_order": "none"}, "run_times": {"this_property": ["Our DFT code, r²SCAN single point with Bader charges (16 atoms, 600 k-points): 76 s on 4 vCPUs (Intel Xeon)."]}}